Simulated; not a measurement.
{"formula": "Ba5As3", "space_group": "P6_3/mcm", "property": "surface energy and band edges", "of": {"face": "(1 0 -1 1)", "termination": "Ba, with As at 0.75 Å beneath it as cut"}, "method": {"name": "r²SCAN+rVV10 on a slab, with HSE06 for the band edges that are marked so", "program": "dft", "known_error": "Magnets with a gap are untested, and on ten faces of other crystals ionisation energies were on average 0.8 eV too low in r²SCAN and 0.4 eV off in HSE06, and up to 1.7 and 1.1 too low."}, "notes": ["The slab was started in the crystal's magnetic order, and no other was tried at the face.", "The band edges given are the crystal's own.", "The surface stress is rough: in our test on one face of a metal, it went from 0.8 to 1.9 N/m with the mesh and the thickness.", "The cut parts a slightly buckled plane of atoms, and a face that ends in the whole plane can have very different values.", "The slab's atoms weren't shaken in DFT, so any distortion that orders the orbitals at the face may have been missed. In our tests with a U on six faces whose ions have a choice of orbitals, shaking lowered two surface energies, by 12 and 23%.", "The slab is bare and stoichiometric. A learned potential (PET-OMat) chose its cut and starting positions, from which r²SCAN+rVV10 relaxed it, with its middle held. A reconstruction may have been missed.", "The remaining notes are on the crystal's structure and ground state.", "r²SCAN+rVV10 can choose the wrong magnetic order, or give one to a crystal that really has none."], "caution": "Some of these results are doubtful; see the notes after them.", "values": {"surface_energy_J_per_m2": 0.64, "ionisation_energy_eV": 2.85, "electron_affinity_eV": 2.63, "ionisation_energy_hse06_eV": 2.78, "electron_affinity_hse06_eV": 2.44, "work_function_eV": 2.47, "gap_at_face_eV": 0.0, "tensile_surface_stress_averaged_over_directions_N_per_m": 0.2, "outer_atoms_move_out_from_slab_middle_A": {"Ba": -0.58}}, "structure": {"cell": {"a": 9.472, "c": 7.598}, "sites": [["Ba", "4d", "1/3", "2/3", 0], ["Ba", "6g", 0.2574, 0, 0.25], ["As", "6g", 0.6079, 0, 0.25]], "relaxed_in": "r²SCAN+rVV10", "starting_structure": "a calculated one from the Materials Project", "slab": {"atoms": 48, "thickness_A": 16.7, "surface_cell": {"a": 9.47, "b": 12.14, "gamma": 67.0}}}, "ground_state": {"method": "r²SCAN+rVV10", "program": "dft", "energy_above_hull_meV_per_atom": 0, "magnetic_order": "ferromagnetic", "kind_of_order_is_decided_in_this_method": false}, "notes_on_the_results": {"notes": ["The slab has no gap. That may be because its faces have states of their own, but also because its d or f electrons have filled other orbitals than in the crystal, so all its values are doubtful.", "In the slab's middle the Fermi level lies 0.2 eV above the crystal's gap. In a thick crystal, charge would pass between the face and the inside and bend the bands, so the ionisation energy and the affinity may be too high by about as much.", "HSE06 was run on a mesh that is coarse for a slab with no gap, so its band edges are less sure.", "The cut breaks 9.4 Ba–As (3.27 to 3.48 Å) bonds per nm², besides 5.7 Ba–As (4.01 Å) contacts, for the two new faces together.", "Another cut of this face gives 0.64 J/m², as the mean of its two sides.", "The remaining notes are on the crystal's structure and ground state.", "The magnetic order is undecided, since a rougher run with opposed spins, which are slight within the atomic spheres, ended near or below parallel spins and wasn't followed up.", "In r²SCAN+rVV10, a gap as narrow as this crystal's is often half the real one, or less."]}, "run_times": {"this_property": ["The learned potential PET-OMat, first guess at the structure, which DFT may not use (16 atoms): 9 s on 4 vCPUs (AMD EPYC).", "The learned potential PET-OMat, screening and relaxations of candidate slabs, 4 runs (at most 96 atoms): from 75 s (1 face) to 7.0 min (12 faces) on 16 vCPUs, summing to 12 min.", "r²SCAN+rVV10 single point, 20 runs (spin-polarised): from 21 s (16 atoms, 63 k-points) to 4.2 min (48 atoms, 30 k-points, cell with vacuum) on 16 vCPUs (AMD EPYC), summing to 33 min.", "r²SCAN+rVV10 single point (16 atoms, 45 k-points, spin-polarised): 29 s on 4 vCPUs (AMD EPYC).", "r²SCAN+rVV10 single point, 4 runs (spin-polarised, cell with vacuum): from 4.0 min (96 atoms, 24 k-points) to 7.5 min (80 atoms, 32 k-points) on 32 vCPUs (AMD EPYC), summing to 20 min.", "r²SCAN+rVV10 relaxation in a fixed cell, 11 runs (spin-polarised, cell with vacuum): from 39 s (32 atoms, 16 k-points, 2 steps) to 8.0 min (80 atoms, 6 k-points, 5 steps) on 16 vCPUs (AMD EPYC), summing to 32 min.", "r²SCAN+rVV10 relaxation in a fixed cell (80 atoms, 15 k-points, spin-polarised, cell with vacuum, 4 steps): 6.2 min on 32 vCPUs (AMD EPYC).", "HSE06 single point with band energies, 2 runs (16 atoms, 3×3×3 k-mesh, spin-polarised): 94 s (bands at 3 k-points) and 1.8 min (bands at 4 k-points) on 16 vCPUs (AMD EPYC).", "r²SCAN+rVV10 single point with band energies, 2 runs (16 atoms, bands at 1 k-point, spin-polarised): 24 s (3×3×3 k-mesh) and 32 s (36 k-points) on 4 vCPUs (AMD EPYC).", "HSE06 single point, unfinished (32 atoms, 9 k-points, spin-polarised, cell with vacuum): 5.0 h on 16 vCPUs (AMD EPYC).", "HSE06 single point, 2 runs (32 atoms, 6 k-points, spin-polarised, cell with vacuum): 34 to 43 min each on 32 vCPUs (AMD EPYC).", "Together these used 156 vCPU-hours.", "These runs were for 6 cuts of its faces together."]}}